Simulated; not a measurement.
{"formula": "HfTa2Al2", "space_group": "P4/mbm", "property": "Bader charges", "method": {"name": "r²SCAN, with Bader's analysis of the density", "program": "our DFT code", "known_error": "In our tests on over 100 crystals, our DFT code's and VASP's mean charges of an element differed by 0.01 e in the median, and by about 0.3 e at most, in perchlorates, where our DFT code's match a calculation with all the electrons."}, "notes": ["A Bader charge is not an oxidation state: in a salt it's usually smaller, and in an alloy it also counts how the atoms share the space.", "Our own script averages the atoms' charges, and gives any maximum of the density on a bond between two like atoms of a non-metal or metalloid to those atoms.", "Electrons between the atoms, as in an electride, count as an atom's unless the density has a maximum there.", "The values leave out spin–orbit coupling."], "caution": "Some of these results are doubtful; see the notes after them.", "values": {"mean_charges_e": {"Hf": 1.14, "Ta": -0.28, "Al": null}, "mean_basin_volumes_Å3": {"Hf": 16.0, "Ta": 21.3, "Al": 14.0}, "electrons_outside_the_atoms_per_formula_unit": null}, "structure": {"cell": {"a": 7.168, "c": 3.427}, "sites": [["Hf", "2a", 0, 0, 0], ["Ta", "4h", 0.1736, 0.6736, 0.5], ["Al", "4g", 0.3767, 0.8767, 0]], "relaxed_in": "r²SCAN", "starting_structure": "a calculated one from the Alexandria database"}, "ground_state": {"method": "r²SCAN", "program": "our DFT code", "energy_above_hull_meV_per_atom": 76, "magnetic_order": "none"}, "notes_on_the_results": {"notes": ["The density has maxima away from the nuclei, whose 0.34 electrons per formula unit belong to no atom.", "Some are so faint that a small change of the density could remove them. Al has −0.12 e with them and about −0.29 without, so its charge is not settled."]}, "run_times": {"this_property": ["Our DFT code, r²SCAN single point with Bader charges (10 atoms, 500 k-points): 55 s on 4 vCPUs (AMD EPYC)."]}}